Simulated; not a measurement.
{"fragment": "CH3NC", "formula": "C2H3N", "face": "Co(0001)", "about": "Part of a network of reactions for the thermal atomic layer deposition of Co on itself. The slab was cut from the crystal at rev-vdW-DF2's lattice (a = 2.478, c = 4.003 Å), and is 6.0 Å thick, with its lowest 50% of atoms held. It's a magnet in rev-vdW-DF2, with up to 1.7 μB on an atom, and the learned potentials that proposed its structures take no spin. In rev-vdW-DF2's tests of this slab with Cl, CO and an adatom, a finer k-mesh than the energies' moved an energy of adsorption by up to 0.02 eV (1.2%), a wider cell (where the site was the same) by 0.01 eV (0.7%), and more held layers by 0.02 eV (0.9%), where the percentages are of those energies' mean size. r²SCAN+rVV10 makes the clean slab a stronger magnet than rev-vdW-DF2 does (1.80 μB an atom against 1.67), and can stand apart on it: counted from CH₄ and H₂, it puts a C atom 0.67 eV higher, against at most 0.13 on the pure metals without spin.", "method": "Plane-wave PAW DFT. rev-vdW-DF2 made the structures and vibrations, from starts that learned potentials proposed, and r²SCAN+rVV10, optB88-vdW and RPBE are single points on those structures. optB88-vdW is close kin to rev-vdW-DF2, so their agreement shows little, and RPBE has no dispersion, so it binds large fragments too weakly. A star marks what is adsorbed. Each fragment is alone in its cell on a clean face, where a film that grows is crowded and rough. Energies are electronic, with no zero-point energy unless they say so. The slab is Co64, with its lowest 32 atoms held, in a cell of 0.85 nm² by 22.5 Å, with a dipole correction. Its k-mesh is 2×2 shifted for structures and 3×3 shifted for energies, which are extrapolated from a Gaussian smearing of 0.2 eV. Each energy had a search for lower electronic states. rev-vdW-DF2's also tested for a magnet, and the other methods have spin only where it found one. Free molecules and solids were relaxed in rev-vdW-DF2 too, in cells and meshes of their own, and each method has one cutoff for them and the slab. Atoms count as bonded within 1.22 times the sum of their covalent radii plus 0.1 Å, and hollows of different stacking aren't told apart. Wavenumbers are with the slab held still, so by the reduced mass the stretch of a bond to one of its atoms is too low, by up to about half where that atom is much the lighter.", "search": "The learned potential PET-MAD relaxed 112 starts, which were made by docking it at random sites. It then tried 64 changes to the lowest. Another learned potential relaxed 144 more starts. DFT relaxed 5 of the proposed structures.", "known_errors": ["Against 9 binding energies of H, O and small molecules on Ru, Rh and Ir, derived from measurements, the mean absolute error was 0.33 eV (29% of the mean size) in rev-vdW-DF2, 0.49 (43%) in r²SCAN+rVV10, 0.33 (29%) in optB88-vdW and 0.29 (25%) in RPBE. In rev-vdW-DF2, all of them were too strong. RPBE's error is mostly that of NH₃ and two alkanes, which it binds too weakly or not at all. In rev-vdW-DF2, 7 differences between them of over 0.2 eV (0.61 on average) were 25% off, and 100% had the right sign. So rev-vdW-DF2 missed our pass mark (0.2 eV and 25%, with differences under 50% off and 85% right in sign). Trends between faces are barely tested. No measured case had a halogen, a precursor or a large ligand, or was on Mo or a compound.", "A random 75 early fragments were searched again, about three times as hard and from another seed. In rev-vdW-DF2 that found a state over 0.1 eV lower (3% of a mean formation energy) in 6 of them, by at most 0.8 eV. The larger ones among them had had about 50 to 65 starts on PET-MAD, where later ones have 112."], "formation_energy_eV": {"reaction": "2 CH4(g) + NH3(g) → CH3NC* + 4 H2(g)", "rev-vdW-DF2": 2.37, "r²SCAN+rVV10": 2.88, "optB88-vdW": 2.32, "RPBE": 3.26, "range": "0.94 eV, 35% of their mean size (0.56 eV without RPBE)", "signs": "agree"}, "in_rev-vdW-DF2": {"bonded": "C to 3 Co", "bonds_to_the_slab_Å": {"C1–Co(s)": [1.92, 1.97, 2.04]}, "own_bonds_Å": {"C1–N2": 1.23, "N2–C3": 1.44, "C3–H4": 1.1, "C3–H5": 1.1, "C3–H6": 1.1}, "bader_charge_e": -0.37, "bader_charges_e": {"C1": 0.34, "N2": -1.21, "C3": 0.39, "H4": 0.04, "H5": 0.04, "H6": 0.03}, "work_function_eV": {"clean": 5.21, "with_it": 4.6}, "d_band_centre_of_the_bonded_atoms_when_clean_eV": -1.39, "moment_of_the_cell_μB": {"clean": 106.89, "with_it": 105.74}, "largest_move_of_a_slab_atom_Å": 0.08, "wavenumbers_cm-1": "54 80 94 111 187 222 271 387 949 1059 1097 1372 1414 1432 1730 2889 2972 3015", "poses_and_their_eV_above_it_on_the_structures_mesh": [["C to 3 Co", 0.0], ["C to 3 Co; N to 2 Co", 0.03], ["C to 3 Co; N to 2 Co", 0.06], ["C to 3 Co; N to 2 Co", 0.11]], "structure_Å": "C1 0.00 0.00 1.39; N2 -0.06 0.21 2.60; C3 -1.12 0.47 3.53; H4 -0.79 1.21 4.27; H5 -1.37 -0.46 4.07; H6 -2.02 0.84 3.01; Co(s) -1.28 -0.66 0.04; Co(s) -0.02 1.52 0.03; Co(s) 1.23 -0.65 0.07"}, "run_times": ["a search for a fragment's poses with the learned potential PET-MAD (70 atoms): 417 s on 16 vCPUs (Intel Xeon).", "relaxations with a learned potential, and not DFT (70 atoms): 13 s on one shared H100.", "rev-vdW-DF2 relaxation of a slab, 6 runs (64 to 70 atoms): 82 to 729 s each on 16 vCPUs (AMD EPYC, Intel Xeon).", "rev-vdW-DF2 single point on a slab, with a search for lower electronic states, 4 runs (64 to 70 atoms): 138 to 294 s each on 16 vCPUs (AMD EPYC, Intel Xeon).", "r²SCAN+rVV10 single point on a slab, with a search for lower electronic states, 2 runs (64 to 70 atoms): 241 to 1,127 s each on 16 vCPUs (AMD EPYC, Intel Xeon).", "optB88-vdW single point on a slab, with a search for lower electronic states, 2 runs (64 to 70 atoms): 277 to 582 s each on 16 vCPUs (Intel Xeon).", "RPBE single point on a slab, with a search for lower electronic states, 2 runs (64 to 70 atoms): 124 to 181 s each on 16 vCPUs (AMD EPYC, Intel Xeon).", "rev-vdW-DF2 force constants of an adsorbate by finite differences in the DFT code (70 atoms): 595 s on 16 vCPUs (AMD EPYC)."]}